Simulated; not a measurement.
{"formula": "ZrTiRh2Bi2", "space_group": "Pm", "property": "effective masses", "method": {"name": "r²SCAN without spin–orbit coupling or phonons, as the bare bands' conductivity masses, averaged over each edge's carriers at 300 K", "program": "The DFT code and BoltzTraP2 26.3.1", "known_error": "We have no test on the edges of a gap that may lie between d levels, whose masses depend strongly on the functional."}, "notes": ["A carrier's mass is the harmonic mean over directions.", "The distance to the next band is the least at one k-point, among the states within 0.1 eV of the edge.", "Spin–orbit coupling on its heavy atoms can change the masses markedly.", "Coordinates of k are in the reciprocal axes of the conventional cell."], "caution": "Some of these results are doubtful; see the notes after them.", "structure": {"cell": {"a": 8.937, "b": 4.473, "c": 13.409, "beta": 109.48}, "sites": [["Zr", "1a", 0, 0, 0], ["Zr", "1a", 0.248, 0, 0.4991], ["Zr", "1a", 0.4988, 0, 0.0003], ["Zr", "1b", 0.6241, 0.5, 0.749], ["Ti", "1a", 0.7486, 0, 0.4967], ["Ti", "1b", 0.1221, 0.5, 0.7465], ["Ti", "1b", 0.3751, 0.5, 0.25], ["Ti", "1b", 0.8736, 0.5, 0.2503], ["Rh", "1a", 0.1832, 0, 0.8708], ["Rh", "1a", 0.4398, 0, 0.3733], ["Rh", "1a", 0.6879, 0, 0.8745], ["Rh", "1a", 0.9315, 0, 0.3721], ["Rh", "1b", 0.0659, 0.5, 0.1294], ["Rh", "1b", 0.3064, 0.5, 0.6245], ["Rh", "1b", 0.5619, 0.5, 0.1287], ["Rh", "1b", 0.8135, 0.5, 0.6206], ["Bi", "1a", 0.1255, 0, 0.2514], ["Bi", "1a", 0.3707, 0, 0.7493], ["Bi", "1a", 0.624, 0, 0.2507], ["Bi", "1a", 0.8749, 0, 0.7445], ["Bi", "1b", 0.2484, 0.5, 0.9987], ["Bi", "1b", 0.5013, 0.5, 0.4972], ["Bi", "1b", 0.7515, 0.5, 0.0038], ["Bi", "1b", 0.9939, 0.5, 0.4959]], "relaxed_in": "r²SCAN", "starting_structure": "a calculated one from the Open Quantum Materials Database"}, "values": {"electron_mass_mₑ": 2.0, "electron_masses_by_direction_mₑ": {"normal to the ab plane": 1.6, "along b": 2.1, "along a": 2.2}, "electron_density_of_states_mass_mₑ": 2.2, "effective_density_of_conduction_states_at_300_K_per_cm3": 8.3e+19, "conduction_bottom_at": "zone-boundary point k = (0, 0.5, 0.5)", "distance_to_the_next_conduction_band_eV": 0.0, "hole_mass_mₑ": 0.72, "hole_masses_by_direction_mₑ": {"at 3° from a": 0.68, "at 3° from the normal to the ab plane": 0.73, "along b": 0.76}, "hole_density_of_states_mass_mₑ": 2.0, "effective_density_of_valence_states_at_300_K_per_cm3": 6.9e+19, "valence_top_at": "Γ", "distance_to_the_next_valence_band_eV": 0.0}, "ground_state": {"method": "r²SCAN", "program": "dft", "energy_above_hull_meV_per_atom": 10, "magnetic_order": "none"}, "notes_on_the_results": {"notes": ["Two bands meet at the valence top, to within 5 meV.", "HSE06 puts the conduction bottom at Γ, so the electrons' masses may differ from these.", "The remaining notes are on the crystal's structure and ground state.", "Spin–orbit coupling narrows the gap in r²SCAN little, if at all. In our tests on such compounds of Pb, Bi or Po, that gap was typically 20 to 30% narrower than HSE06's, which may itself be too wide."]}, "run_times": {"this_property": ["r²SCAN single point with band energies, 6 runs (24 atoms, 18 k-points): from 30 s (bands at 39 k-points) to 3.9 min (bands at 266 k-points) on 16 vCPUs (AMD EPYC), summing to 16 min.", "BoltzTraP2, band interpolation and Boltzmann transport (24 atoms, 19 bands, 795 irreducible k-points): 35 s on 4 vCPUs (AMD EPYC).", "Together these used 4.2 vCPU-hours."]}}